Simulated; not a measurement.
{"formula": "Rb2HgZn2Br6", "space_group": "P-1", "property": "Bader charges", "method": {"name": "r²SCAN+rVV10, with Bader's analysis of the density", "program": "our DFT code", "known_error": "In our tests on over 100 crystals, our DFT code's and VASP's mean charges of an element differed by 0.01 e in the median, and by about 0.3 e at most, in perchlorates, where our DFT code's match a calculation with all the electrons."}, "notes": ["A Bader charge is not an oxidation state: in a salt it's usually smaller, and in an alloy it also counts how the atoms share the space.", "Our own script averages the atoms' charges, and gives any maximum of the density on a bond between two like atoms of a non-metal or metalloid to those atoms.", "The values leave out spin–orbit coupling.", "The remaining notes are on the crystal's structure and ground state.", "The gap of a halide in r²SCAN+rVV10 is typically 25 to 35% too narrow, by our tests."], "caution": "The crystal's structure or ground state is in some doubt; see the notes after the results.", "values": {"mean_charges_e": {"Rb": 0.86, "Hg": -0.02, "Zn": 1.02, "Br": -0.62}, "mean_basin_volumes_Å3": {"Rb": 29.2, "Hg": 43.9, "Zn": 13.4, "Br": 39.4}}, "structure": {"cell": {"a": 6.106, "b": 7.141, "c": 9.383, "alpha": 67.07, "beta": 91.47, "gamma": 86.64}, "sites": [["Rb", "2i", 0.2153, 0.236, 0.2518], ["Hg", "1a", 0, 0, 0], ["Zn", "2i", 0.3556, 0.3537, 0.6489], ["Br", "2i", 0.2931, 0.4609, 0.8528], ["Br", "2i", 0.24, 0.6285, 0.3936], ["Br", "2i", 0.2766, 0.0329, 0.6524]], "relaxed_in": "r²SCAN+rVV10", "starting_structure": "a calculated one from the Alexandria database"}, "ground_state": {"method": "r²SCAN+rVV10", "program": "our DFT code", "energy_above_hull_meV_per_atom": 55, "magnetic_order": "none"}, "notes_on_the_results": {"notes": ["The basins leave out 3% of the cell, where the density is under 0.001 electrons per bohr³.", "The remaining notes are on the crystal's structure and ground state.", "The crystal's relaxation moved far from the starting structure."]}, "run_times": {"this_property": ["Our DFT code, r²SCAN+rVV10 single point with Bader charges (11 atoms, 120 k-points): 8 s on 16 vCPUs (AMD EPYC)."]}}